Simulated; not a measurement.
{"formula": "Er4YAl15", "space_group": "R-3m", "property": "Bader charges", "method": {"name": "r²SCAN, with Bader's analysis of the density", "program": "our DFT code", "known_error": "In our tests on ten compounds of lanthanides with 4f in the core, our DFT code's charge on the lanthanide was 0.03 to 0.08 e higher than VASP's, and no other element's differed by more."}, "notes": ["Sites are numbered by element in the order of the structure's list, and are given only where an element's atoms differ by 0.05 e or more.", "A Bader charge is not an oxidation state: in a salt it's usually smaller, and in an alloy it also counts how the atoms share the space.", "Our own script averages the atoms' charges, and gives any maximum of the density on a bond between two like atoms of a non-metal or metalloid to those atoms.", "Electrons between the atoms, as in an electride, count as an atom's unless the density has a maximum there.", "The remaining notes are on the crystal's structure and ground state.", "Er is calculated as trivalent, with its 4f electrons held in the core, so their moment and levels are left out. Its PAW file is pslibrary's, regenerated with an added f projector that was set by agreement with VASP."], "values": {"mean_charges_e": {"Er": 1.17, "Y": 1.32, "Al": -0.4}, "charges_of_unlike_sites_e": {"Al1": -0.36, "Al2": -0.47, "Al3": -0.36}, "mean_basin_volumes_Å3": {"Er": 16.4, "Y": 16.0, "Al": 19.6}}, "structure": {"cell": {"a": 6.048, "c": 35.625}, "sites": [["Er", "6c", 0, 0, 0.1311], ["Er", "6c", 0, 0, 0.4001], ["Y", "3a", 0, 0, 0], ["Al", "9e", 0.5, 0, 0], ["Al", "18h", 0.1492, 0.8508, 0.7332], ["Al", "18h", 0.1639, 0.8361, 0.1998]], "relaxed_in": "r²SCAN", "starting_structure": "a calculated one from the Materials Project"}, "ground_state": {"method": "r²SCAN", "program": "our DFT code", "energy_above_hull_meV_per_atom": 3, "magnetic_order_without_4f_moments": "none"}, "run_times": {"this_property": ["Our DFT code, r²SCAN single point with Bader charges (20 atoms, 256 k-points): 15 s on 16 vCPUs (AMD EPYC)."]}}